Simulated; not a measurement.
{"formula": "Zn3Al2S6", "space_group": "R3", "property": "spin–orbit splittings at the band edges", "method": {"name": "r²SCAN with spin–orbit coupling", "program": "dft", "known_error": "In our tests on 11 semiconductors with no atom heavier than tellurium, r²SCAN's split-off energies were typically 5% under the measured ones (in Carrier and Wei, arXiv:cond-mat/0403409), while its gaps are usually too narrow, and its spin splittings have had only one test against measurement (Sakano et al., arXiv:1205.3005)."}, "notes": ["The bands, and so the gap, were made self-consistent with spin–orbit coupling, with no atom moved.", "Coordinates of k are in the reciprocal axes of the conventional cell.", "The remaining notes are on the crystal's structure and ground state.", "The gap in r²SCAN is typically 20 to 30% too narrow, by our tests."], "values": {"r²SCAN_gap_without_the_coupling_eV": 3.16, "r²SCAN_gap_with_the_coupling_eV": 3.16, "valence_top_at": "near k = (0, 0.11, 0.01)", "conduction_bottom_at": "Γ", "valence_spin_splitting_meV": 7, "conduction_spin_splitting_meV": 0, "conduction_spin_splitting_coefficient_α_eV_Å": "under 0.05"}, "structure": {"cell": {"a": 6.558, "c": 18.353}, "sites": [["Zn", "9b", 0.005, 0.3172, 0], ["Al", "3a", 0, 0, 0.1653], ["Al", "3a", 0, 0, 0.5019], ["S", "3a", 0, 0, 0.2898], ["S", "3a", 0, 0, 0.6268], ["S", "3a", 0, 0, 0.9505], ["S", "9b", 0.0148, 0.3352, 0.1276]], "relaxed_in": "r²SCAN", "starting_structure": "a calculated one from the Materials Project"}, "ground_state": {"method": "r²SCAN", "program": "dft", "energy_above_hull_meV_per_atom": 25, "magnetic_order": "none"}, "notes_on_the_results": {"notes": ["Without the coupling, neither edge is a threefold level that lies clear of the other bands, so no split-off energy is given.", "Spins at the valence edge: the band's two branches lie 7.4 meV apart. The edge lies 0.123 Å⁻¹ from Γ, where time reversal makes them meet, and 9.9 meV higher than the band there. That is more than the splitting, so the edge has been moved by something else, and no linear coefficient describes it. Close to Γ the band's branches part by 2αk, with α of 0.07 eV Å across [0 0 1] and next to nothing along it, which doesn't count as the edge's.", "Spins at the conduction edge: the band's two branches lie within 1 meV of each other. Near Γ they have no splitting that is linear in k, or one with a coefficient under 0.05 eV Å. The fit gives about 0.011, which is too small to be resolved here."]}, "run_times": {"this_property": ["r²SCAN+SOC single point with band energies (11 atoms, 50 k-points, with a search for the band edges over many further k-points): 20 s on 16 vCPUs (AMD EPYC)."]}}